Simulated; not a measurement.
{"formula": "MgRuB", "space_group": "Fddd", "property": "Mössbauer parameters", "of": {"nucleus": "99Ru"}, "method": {"name": "r²SCAN", "program": "dft", "known_error": "In our tests its isomer shifts missed 11 measured ones by 0.06 mm/s on average, of a range of 1.9."}, "notes": ["The parameters are for atoms at rest. Velocities are for the γ ray of 89.4 keV. The coupling is eQVzz, for the excited level's tabulated quadrupole moment Q of +231 mb (Stone, IAEA, INDC(NDS)-0833, 2021).", "The isomer shift is against Ru metal, from the density at the nucleus by a straight line that is fitted to the measured shifts of 11 sites. Four of those are complex ions, which we calculated in salts of our own choice. We haven't compared this nucleus's calculated couplings with measured ones."], "structure": {"origin_choice": 2, "cell": {"a": 6.508, "b": 9.332, "c": 10.305}, "sites": [["Mg", "16c", 0, 0, 0], ["Ru", "16g", 0.125, 0.125, 0.4882], ["B", "16f", 0.125, 0.4532, 0.125]], "relaxed_in": "r²SCAN", "starting_structure": "a calculated one, made by putting other elements into a structure from the Materials Project or the Crystallography Open Database and relaxing it with the learned potential PET-OMat"}, "values": {"sites": {"Ru": {"isomer_shift_mm_per_s": -0.13, "quadrupole_coupling_mm_per_s": 0.67, "Vzz_1e21_V_per_m2": 8.63, "asymmetry": 0.36, "Vzz_axis": "at 61° to its shortest bond (to B)"}}}, "ground_state": {"method": "r²SCAN", "program": "dft", "energy_above_hull_meV_per_atom": 23, "magnetic_order": "none"}, "notes_on_the_results": {"notes": ["By Löwdin's projections, Ru's d orbitals hold 7.50 electrons, and dxy + dx²−y² − (dxz + dyz)/2 − dz² is −0.32, with z along the axis of Vzz. These counts move charge from anions to cations, so they compare only between sites with like neighbours, and to about 0.03 electron. A positive imbalance makes Vzz more positive, but uneven p orbitals, which aren't counted, often outweigh it."]}, "run_times": {"this_property": ["r²SCAN single point with electric field gradients (12 atoms, 1,215 k-points): 11 s on 16 vCPUs (AMD EPYC).", "r²SCAN single point with electric field gradients (12 atoms, 576 k-points): 20 s on 4 vCPUs (AMD EPYC).", "r²SCAN single point (12 atoms, 576 k-points): 28 s on 4 vCPUs (AMD EPYC).", "Together these used 6.1 vCPU-minutes."]}}